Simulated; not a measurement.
{"formula": "Mg48Si34O85(OH)62", "space_group": "Pm", "property": "cell", "units": {"volume": "Å³ per atom", "a": "Å", "b": "Å", "c": "Å", "β": "degrees"}, "notes": ["A calculated cell leaves out zero-point and thermal expansion, unless its method names them.", "The starting structure is a measured one from the Crystallography Open Database, with 291 atoms in the primitive cell.", "A method without structure_from relaxed the crystal itself. Its time sums all of its runs on this crystal, with any search of magnetic orders. A method with structure_from starts from that ground state, whose runs its time leaves out, and so does one with relaxed_again_from, which then relaxes the crystal by its own method. Runs on elements and free atoms, which many crystals share, are mostly left out too. Machines differ, so like runs' times can differ severalfold. K-points are counted before symmetry."], "calculated": {"the local density approximation": [{"method": "LDA", "program": "our DFT code", "values": {"volume": 9.54, "a": 7.077, "b": 9.144, "c": 42.911, "β": 90.74}, "vCPU_hours": 13, "longest_run": "Our DFT code, LDA single point (291 atoms, 8 k-points, spin-polarised): 12 min on 16 vCPUs (Intel Xeon)"}], "GGAs": [{"method": "BLYP", "program": "our DFT code", "values": {"volume": 10.68, "a": 7.501, "b": 9.388, "c": 44.162, "β": 91.24}, "vCPU_hours": 13, "longest_run": "Our DFT code, BLYP single point with band energies (291 atoms, 9 k-points, bands at 25 k-points): 13 min on 16 vCPUs (Intel Xeon)"}, {"method": "PBE", "program": "our DFT code", "values": {"volume": 10.44, "a": 7.41, "b": 9.339, "c": 43.914, "β": 91.21}, "vCPU_hours": 11, "longest_run": "Our DFT code, PBE single point with band energies (291 atoms, 9 k-points, bands at 26 k-points): 9.2 min on 16 vCPUs (Intel Xeon)"}, {"method": "PBEsol", "program": "our DFT code", "caution": "Some of these results are doubtful; see the notes after them.", "values": {"volume": 10.01, "a": 7.24, "b": 9.256, "c": 43.487, "β": 91.02}, "vCPU_hours": 12, "longest_run": "Our DFT code, PBEsol single point (291 atoms, 20 k-points): 9.2 min on 16 vCPUs (Intel Xeon)", "notes_on_the_results": {"notes": ["Its relaxation moved far from the starting structure, so its bonding may differ from the real crystal's."]}}, {"method": "revPBE", "program": "our DFT code", "values": {"volume": 10.9, "a": 7.62, "b": 9.41, "c": 44.265, "β": 91.51}, "vCPU_hours": 12, "longest_run": "Our DFT code, revPBE single point with band energies (291 atoms, 9 k-points, bands at 30 k-points): 9.1 min on 16 vCPUs (AMD EPYC)"}, {"method": "RPBE", "program": "our DFT code", "values": {"volume": 11.01, "a": 7.661, "b": 9.43, "c": 44.364, "β": 91.55}, "vCPU_hours": 13, "longest_run": "Our DFT code, RPBE single point with band energies (291 atoms, 9 k-points, bands at 30 k-points): 17 min on 16 vCPUs (Intel Xeon)"}], "GGAs with dispersion forces": [{"method": "PBE+D3", "program": "our DFT code", "caution": "Some of these results are doubtful; see the notes after them.", "values": {"volume": 10.02, "a": 7.226, "b": 9.268, "c": 43.54, "β": 90.98}, "vCPU_hours": 11, "longest_run": "Our DFT code, PBE+D3 single point with band energies (291 atoms, 8 k-points, bands at 25 k-points): 6.2 min on 16 vCPUs (AMD EPYC)", "notes_on_the_results": {"notes": ["Its relaxation moved far from the starting structure, so its bonding may differ from the real crystal's."]}}, {"method": "revPBE+D3", "program": "our DFT code", "values": {"volume": 9.98, "a": 7.203, "b": 9.265, "c": 43.514, "β": 90.93}, "vCPU_hours": 12, "longest_run": "Our DFT code, revPBE+D3 single point with band energies (291 atoms, 8 k-points, bands at 26 k-points): 11 min on 16 vCPUs (Intel Xeon)"}], "meta-GGAs": [{"method": "r²SCAN", "program": "our DFT code", "values": {"volume": 10.01, "a": 7.27, "b": 9.238, "c": 43.406, "β": 91.3}, "vCPU_hours": 14, "longest_run": "Our DFT code, r²SCAN relaxation (291 atoms, 9 k-points, 8 steps): 9.8 min on 16 vCPUs (Intel Xeon)"}, {"method": "r²SCAN+D3", "program": "our DFT code", "values": {"volume": 9.83, "a": 7.19, "b": 9.204, "c": 43.235, "β": 91.16}, "vCPU_hours": 11, "longest_run": "Our DFT code, r²SCAN+D3 single point with band energies (291 atoms, 8 k-points, bands at 30 k-points): 8.7 min on 16 vCPUs (AMD EPYC)"}, {"method": "r²SCAN+D4", "program": "our DFT code", "values": {"volume": 9.88, "a": 7.212, "b": 9.214, "c": 43.284, "β": 91.2}, "vCPU_hours": 16, "longest_run": "Our DFT code, r²SCAN+D4 single point with band energies (291 atoms, 8 k-points, bands at 26 k-points): 13 min on 16 vCPUs (Intel Xeon)"}, {"method": "r²SCAN+rVV10", "program": "our DFT code", "values": {"volume": 9.86, "a": 7.198, "b": 9.212, "c": 43.269, "β": 91.17}, "vCPU_hours": 18, "longest_run": "Our DFT code, r²SCAN+rVV10 single point with band energies (291 atoms, 8 k-points, bands at 26 k-points): 27 min on 16 vCPUs (Intel Xeon)"}], "hybrid functionals": [{"method": "B3LYP", "program": "our DFT code", "values": {"volume": 10.34, "a": 7.412, "b": 9.292, "c": 43.694, "β": 91.28}, "vCPU_hours": 25, "longest_run": "Our DFT code, B3LYP single point with band energies (291 atoms, 4 k-points, bands at 2 k-points): 11 min on 32 vCPUs (AMD EPYC)"}, {"method": "HSE06", "program": "our DFT code", "values": {"volume": 10.15, "a": 7.353, "b": 9.246, "c": 43.467, "β": 91.29}, "vCPU_hours": 31, "longest_run": "Our DFT code, HSE06 single point with band energies (291 atoms, 4 k-points, bands at 2 k-points): 17 min on 32 vCPUs (Intel Xeon)"}, {"method": "HSE06+D3", "program": "our DFT code", "values": {"volume": 9.73, "a": 7.163, "b": 9.174, "c": 43.091, "β": 91.02}, "vCPU_hours": 25, "longest_run": "Our DFT code, HSE06+D3 relaxation (291 atoms, 2 k-points, 7 steps): 12 min on 32 vCPUs (Intel Xeon)"}, {"method": "PBE0", "program": "our DFT code", "values": {"volume": 10.14, "a": 7.347, "b": 9.245, "c": 43.458, "β": 91.3}, "vCPU_hours": 33, "longest_run": "Our DFT code, PBE0 relaxation (291 atoms, 2 k-points, 10 steps): 21 min on 32 vCPUs (Intel Xeon)"}, {"method": "r²SCAN0", "program": "our DFT code", "values": {"volume": 9.88, "a": 7.248, "b": 9.187, "c": 43.17, "β": 91.34}, "vCPU_hours": 30, "longest_run": "Our DFT code, r²SCAN single point with band energies (291 atoms, 8 k-points, bands at 30 k-points): 13 min on 16 vCPUs (Intel Xeon)"}, {"method": "r²SCANh", "program": "our DFT code", "values": {"volume": 9.96, "a": 7.262, "b": 9.218, "c": 43.315, "β": 91.34}, "vCPU_hours": 29, "longest_run": "Our DFT code, r²SCANh relaxation (291 atoms, 2 k-points, 5 steps): 16 min on 32 vCPUs (Intel Xeon)"}]}, "without_a_value": [{"methods": ["AM05 in VASP", "BEEF-vdW in VASP", "vdW-DF2 in VASP", "rev-vdW-DF2 in VASP", "optB86b-vdW in VASP", "optB88-vdW in VASP", "vdW-DF-cx in VASP", "vdW-DF3-opt2 in VASP", "rVV10 in VASP", "r²SCAN in VASP", "SCAN in VASP", "revTPSS in VASP"], "why": "It gave no result. It was stopped before it finished."}, {"methods": ["LAK in VASP", "MS2 in VASP"], "why": "It gave no result. VASP was stopped at our time limit for one cycle."}, {"methods": ["HSEsol in our DFT code"], "why": "It gave no result. For this cell, the hybrid's levels need more than 48 GiB of memory, and no run with more gave a result here."}, {"methods": ["OFR2 in VASP"], "why": "Our set-up doesn't run it."}, {"methods": ["AFQMC on the volume, on r²SCAN in our DFT code"], "why": "Our set-up doesn't run it: Its cell has over 168 electrons to be walked, which is too many for the memory that a run is given here."}]}